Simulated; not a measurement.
{"formula": "CsBaCrO4", "space_group": "P2_1/m", "property": "orbital make-up of the electronic states", "method": {"name": "r²SCAN+U (U = 1 eV on Cr), with Löwdin's projections of the states", "program": "our DFT code", "known_error": "In our tests on eleven compounds of Cr to Ni, VASP's U, which acts on other orbitals than our DFT code's, gave the d states 1 to 9 points more of the valence edge, in one made the lowest empty state another band's, and moved the d states' centre up by up to 0.4 eV and the anion's p down by up to 0.6 in the five where those were compared, while another choice of orbitals often changes a share by 10 to 60% of itself."}, "notes": ["Our DFT code projects the states on free atoms' orbitals, made orthogonal by Löwdin's method, and our own script averages over energy, so counts and shares are approximate.", "A shell's centre is the mean energy of the middle 80% of its filled states, over all its element's atoms, and its marks are the means around their 10% and 90% points. Its count includes its share of the bonds, so a formally empty shell has one too.", "What a shell has below the lowest energy that is counted, as in the 2s bands of N, O and F, is left out, so its count can be short.", "Energies are from the valence-band top, and states are counted down to −12 eV, or −17 for Cs 5p and Ba 5p. A shell may have gaps between its marks, so its centre is a mean and needn't be a level. Weight in a distant band can pull a mark far out, and the centre too.", "The U lowers the filled states of the shell that it acts on and raises the empty ones, so these figures depend on its size.", "The shares of the highest filled and the lowest empty state are means over any states that are degenerate with them. Those within 0.3 eV can differ, since a flatter band nearby can outweigh that state.", "The rest of the states lies in shells that aren't named, such as most elements' outer s, or in no orbital, as between the atoms. Most metals' empty p shells aren't projected on, so their neighbours' counts and shares take in part of that weight.", "The empty d shell of Ba is projected on for the shares, and not for the counts.", "The empty d shell of Cs isn't projected on, so the other atoms' shares take in part of that weight.", "The d shell of Ba is wide enough to take in part of the neighbours' states, so its weight in the filled states can be too high.", "These states are calculated without spin–orbit coupling, which would split Ba 5p and Cs 5p.", "The remaining notes are on the crystal's structure and ground state.", "r²SCAN+U can choose the wrong magnetic order, or give one to a crystal that really has none."], "caution": "The crystal's structure or ground state is in some doubt; see the notes after the results.", "values": {"filled_shells": {"Cs 5p": {"electrons_per_atom": 5.9, "centre_eV": -8.94, "lower_mark_eV": -9.1, "upper_mark_eV": -8.5}, "Ba 5p": {"electrons_per_atom": 5.9, "centre_eV": -12.51, "lower_mark_eV": -12.7, "upper_mark_eV": -11.6}, "Cr 3d": {"electrons_per_atom": 3.9, "centre_eV": -4.97, "lower_mark_eV": -5.6, "upper_mark_eV": -1.7}, "O 2p": {"electrons_per_atom": 4.9, "centre_eV": -3.93, "lower_mark_eV": -5.3, "upper_mark_eV": -2.7}}, "shares_within_0.3_eV_of_the_valence_band_top_percent": {"Cr 3d": 46, "O 2p": 46, "Ba 5d": 3, "the rest": 5}, "shares_within_0.3_eV_of_the_conduction_band_bottom_percent": {"Cr 3d": 56, "O 2p": 36, "Ba 5d": 3, "the rest": 6}, "shares_of_the_highest_filled_state_percent": {"O 2p": 50, "Cr 3d": 45, "Ba 5d": 1, "the rest": 4}, "shares_of_the_lowest_empty_state_percent": {"Cr 3d": 54, "O 2p": 32, "Ba 5d": 3, "the rest": 11}, "other_spins_edge_below_the_valence_band_top_eV": 2.46, "other_spins_edge_above_the_conduction_band_bottom_eV": 0.78, "top_and_bottom_have_opposite_spins": false}, "structure": {"cell": {"a": 6.403, "b": 5.921, "c": 8.105, "beta": 105.04}, "sites": [["Cs", "2e", 0.2191, 0.25, 0.4411], ["Ba", "2e", 0.2623, 0.25, 0.9455], ["Cr", "2e", 0.7222, 0.25, 0.8183], ["O", "2e", 0.8796, 0.25, 0.0235], ["O", "2e", 0.8975, 0.25, 0.6934], ["O", "4f", 0.4461, 0.5232, 0.2078]], "relaxed_in": "r²SCAN+U (U = 1 eV on Cr)", "starting_structure": "a calculated one from the Alexandria database"}, "ground_state": {"method": "r²SCAN+U", "program": "our DFT code", "energy_above_hull_meV_per_atom": 44, "magnetic_order": "ferromagnetic", "kind_of_order_is_decided_in_this_method": false}, "notes_on_the_results": {"notes": ["The highest energy at which Cs 5p holds most of the states is −8.63 eV, and the next band begins 2.85 eV above that. The highest energy at which Ba 5p holds most of the states is −12.38 eV, and the next band begins 3.20 eV above that.", "The remaining notes are on the crystal's structure and ground state.", "The magnetic order is undecided, since the lowest states are too close to rank with confidence.", "The gap depends on the order: in r²SCAN+U and on the same k-points, another state, with opposed spins and no net moment, has a gap that is 0.17 eV wider.", "The electrons with a U may settle in several states, and this is the lowest that a search found in this cell.", "In our tests on oxides of tetravalent or pentavalent Cr, so narrow a gap in r²SCAN with a U was typically a quarter of HSE06's. So it may be several times too narrow, though the only one that we could set against measurement was too wide."]}, "run_times": {"this_property": ["Our DFT code, r²SCAN+U single point with density of states, 2 runs (14 atoms, 100 k-points, 630-point k-mesh for the density of states, spin-polarised): 36 s to 1.8 min each on 16 vCPUs.", "Of these, the runs added for the analysis of the shells (methods run: r²SCAN+U) used 9.6 vCPU-minutes.", "Of these, the runs added for the analysis of the band edges (methods run: r²SCAN+U) used 29 vCPU-minutes.", "A calculation may also rest on runs that weren't added for it."]}}